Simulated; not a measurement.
{"formula": "LaAuOSe", "space_group": "P2_1", "property": "Bader charges", "method": {"name": "r²SCAN+rVV10, with Bader's analysis of the density", "program": "our DFT code", "known_error": "In our tests on over 100 crystals, our DFT code's and VASP's mean charges of an element differed by 0.01 e in the median, and by about 0.3 e at most, in perchlorates, where our DFT code's match a calculation with all the electrons."}, "notes": ["Sites are numbered by element in the order of the structure's list, and are given only where an element's atoms differ by 0.05 e or more.", "A Bader charge is not an oxidation state: in a salt it's usually smaller, and in an alloy it also counts how the atoms share the space.", "Our own script averages the atoms' charges, and gives any maximum of the density on a bond between two like atoms of a non-metal or metalloid to those atoms.", "The values leave out spin–orbit coupling.", "The remaining notes are on the crystal's structure and ground state.", "In our tests on compounds of Rh, Ir, Pd, Pt or Au with oxygen or a halogen, the gap in r²SCAN+rVV10 was typically 30 to 50% narrower than HSE06's, which may itself be too wide."], "caution": "The crystal's structure or ground state is in some doubt; see the notes after the results.", "values": {"mean_charges_e": {"La": 2.05, "Au": -0.05, "O": -1.35, "Se": -0.65}, "charges_of_unlike_sites_e": {"Au1": -0.14, "Au2": 0.04, "Se1": -0.58, "Se2": -0.71}, "mean_basin_volumes_Å3": {"La": 19.5, "Au": 25.4, "O": 13.7, "Se": 29.1}}, "structure": {"cell": {"a": 5.847, "b": 5.878, "c": 10.209, "beta": 92.27}, "sites": [["La", "2a", 0.0077, -0.0013, 0.1185], ["La", "2a", 0.497, 0.0004, 0.8855], ["Au", "2a", 0.2092, 0.2091, 0.6435], ["Au", "2a", 0.3748, 0.5399, 0.484], ["O", "2a", 0.2487, 0.2478, -0.0022], ["O", "2a", 0.2462, 0.7508, -0.0017], ["Se", "2a", 0.0888, 0.4462, 0.308], ["Se", "2a", 0.4983, 0.5192, 0.7192]], "relaxed_in": "r²SCAN+rVV10", "starting_structure": "a calculated one from the Open Quantum Materials Database"}, "ground_state": {"method": "r²SCAN+rVV10", "program": "our DFT code", "energy_above_hull_meV_per_atom": 92, "magnetic_order": "none"}, "notes_on_the_results": {"notes": ["The remaining notes are on the crystal's structure and ground state.", "The crystal's relaxation moved far from the starting structure.", "Another structure of this formula, one from OQMD in space group Cmme, lies 89 meV per atom below the crystal."]}, "run_times": {"this_property": ["Our DFT code, r²SCAN+rVV10 single point with Bader charges (16 atoms, 120 k-points): 25 s on 16 vCPUs (AMD EPYC)."]}}